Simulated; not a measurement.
{"material": "amorphous Al₀.₅La₀.₅O₁.₂₉N₀.₁₄ on GaN", "family": "amorphous insulators on GaN and silicon carbide", "design": {"channel": "GaN", "host": "Al", "guest": "La", "share": 0.5, "nitrogen": 0.1}, "what": "one periodic stack of amorphous Al₀.₅La₀.₅O₁.₂₉N₀.₁₄ and GaN(0001), with two interfaces", "formula": "Al23Ga120La23H18N128O66", "method": "Quenched from the melt with the learned potential PET-MAD, and partly relaxed in r²SCAN with the channel's inner planes held. The barriers use this stack's line-up, HSE06 edges for the channel, and dielectric-dependent PBE0 edges for the vibrating glass. The channel is two mirrored halves, whose backs are capped with hydrogen and face each other across a gap.", "check_against_measurements": {"summary": "Barriers for holes were compared with 18 photoemission values from three groups, mostly of simple oxides on GaN. A change of insulator within one group's values was 0.63 eV off, against 1.03 eV for predicting no change, but among the metal oxides alone it was hardly better than predicting no change. Barriers for electrons failed the same check (1.6 eV off, no better than no change), and oxynitrides, the interface's own dipole and the other properties are unchecked.", "properties": {"barrier for holes": {"bar": "missed, with an error in a change of 0.63 eV, where 0.5 was allowed and predicting no change gives 1.03", "least_change_taken_as_resolved": "0.65 eV"}}, "failed": {"barrier for electrons": "an error in a change of 1.63 eV, against a bar of 0.50 and 1.60 for predicting no change"}}, "known_limit": "Against 12 measured cases on GaN and SiC, ten of this method's conduction edges were within about 0.8 eV, as often high as low. MgO's was about 3 eV too low, and that of an oxide of Al and Ti 1.5 eV too high. So a change in the barrier for electrons between insulators was no better than predicting none.", "caveats": ["By our own rule, a cell is partly crystallised if its cations' strongest Bragg peak is over half a perfect crystal's. Glassy ones have 0.15 to 0.4 of it, and some lie between.", "The hybrid's gaps of these glasses can miss those of real films by about 2 eV either way. Silica's is 9.9 eV against a measured 8.9 (Afanas'ev and Stesmans, 2000), and MgO's barriers on GaN are 2.3 eV for holes and 0.1 for electrons, against a measured 1.2 and 2.8 (Supardan and colleagues, 2019)."], "against_photoemission": "This very pair wasn't compared. In the check's Al₂O₃ on GaN, the insulator's conduction edge over the channel's valence edge is 0.13 eV above the median of 3 series of measurements (whose values span 0.8 eV), and the barrier for holes is within 0.1 eV of the median of 2 series of measurements (whose values span 0.8 eV). In the check's Al₀.₆₄Ti₀.₃₆O₁.₆₈ on GaN, the insulator's conduction edge over the channel's valence edge is 1.55 eV above one group's measured value, and the barrier for holes is 0.66 eV above one group's measured value. In the check's La₂O₃ on GaN, the barrier for holes is 0.97 eV below one group's measured value. Nitrogen moves the valence edge, and this design may miss by another amount.", "quench_ps": 13.8, "partly_crystallised": false, "strongest_bragg_peak_of_the_cations": 0.257, "barriers_ev": {"electrons": 2.295, "holes": -0.292}, "r2scan_gap_at_one_k_point_ev": 1.052, "largest_force_left_ev_angstrom": 0.092, "structure_from_learned_potential": {"lattice_angstrom": [[9.567, 5.524, 0.0], [-9.567, 5.524, 0.0], [0.0, 0.0, 47.011]], "sites_fractional": [["Ga", 0.004, 0.5, 0.5971], ["Ga", 0.1643, 0.8283, 0.5931], ["Ga", 0.002, 0.002, 0.5924], ["Ga", 0.1694, 0.3385, 0.5955], ["Ga", 0.3358, 0.6732, 0.598], ["Ga", 0.3347, 0.1684, 0.5955], ["Ga", 0.5005, 0.5067, 0.5957], ["Ga", 0.6696, 0.8368, 0.5959], ["Ga", 0.5095, 0.0094, 0.5985], ["Ga", 0.6659, 0.3382, 0.5996], ["Ga", 0.8339, 0.6687, 0.5949], ["Ga", 0.8379, 0.1656, 0.5957], ["N", 0.1679, 0.6632, 0.5823], ["N", 0.3363, 0.9998, 0.5841], ["N", 0.1698, 0.1713, 0.5822], ["N", 0.3345, 0.5067, 0.5828], ["N", 0.5037, 0.8397, 0.5842], ["N", 0.5026, 0.3375, 0.583], ["N", 0.6699, 0.6713, 0.5824], ["N", 0.8332, 0.0001, 0.5817], ["N", 0.6733, 0.1754, 0.5846], ["N", 0.8349, 0.5014, 0.585], ["N", 0.9989, 0.8319, 0.581], ["N", 0.0001, 0.3333, 0.5824], ["Ga", 0.167, 0.665, 0.5411], ["Ga", 0.3346, 0.0004, 0.5417], ["Ga", 0.1679, 0.1682, 0.5408], ["Ga", 0.3334, 0.5012, 0.5414], ["Ga", 0.4999, 0.834, 0.542], ["Ga", 0.5011, 0.3342, 0.5416], ["Ga", 0.667, 0.6673, 0.5409], ["Ga", 0.8326, 0.9999, 0.5405], ["Ga", 0.6674, 0.1682, 0.5421], ["Ga", 0.8333, 0.4993, 0.5421], ["Ga", 0.9994, 0.8325, 0.5401], ["Ga", 0.0, 0.3333, 0.5412], ["N", 0.0, 0.5, 0.528], ["N", 0.1667, 0.8333, 0.528], ["N", 0.0, 0.0, 0.528], ["N", 0.1667, 0.3333, 0.528], ["N", 0.3333, 0.6667, 0.528], ["N", 0.3333, 0.1667, 0.528], ["N", 0.5, 0.5, 0.528], ["N", 0.6667, 0.8333, 0.528], ["N", 0.5, 0.0, 0.528], ["N", 0.6667, 0.3333, 0.528], ["N", 0.8333, 0.6667, 0.528], ["N", 0.8333, 0.1667, 0.528], ["Ga", 0.0, 0.5, 0.4863], ["Ga", 0.1667, 0.8333, 0.4863], ["Ga", 0.0, 0.0, 0.4863], ["Ga", 0.1667, 0.3333, 0.4863], ["Ga", 0.3333, 0.6667, 0.4863], ["Ga", 0.3333, 0.1667, 0.4863], ["Ga", 0.5, 0.5, 0.4863], ["Ga", 0.6667, 0.8333, 0.4863], ["Ga", 0.5, 0.0, 0.4863], ["Ga", 0.6667, 0.3333, 0.4863], ["Ga", 0.8333, 0.6667, 0.4863], ["Ga", 0.8333, 0.1667, 0.4863], ["N", 0.1667, 0.6667, 0.4727], ["N", 0.3333, 1.0, 0.4727], ["N", 0.1667, 0.1667, 0.4727], ["N", 0.3333, 0.5, 0.4727], ["N", 0.5, 0.8333, 0.4727], ["N", 0.5, 0.3333, 0.4727], ["N", 0.6667, 0.6667, 0.4727], ["N", 0.8333, 1.0, 0.4727], ["N", 0.6667, 0.1667, 0.4727], ["N", 0.8333, 0.5, 0.4727], ["N", 0.0, 0.8333, 0.4727], ["N", 1.0, 0.3333, 0.4727], ["Ga", 0.1667, 0.6667, 0.4311], ["Ga", 0.3333, 1.0, 0.4311], ["Ga", 0.1667, 0.1667, 0.4311], ["Ga", 0.3333, 0.5, 0.4311], ["Ga", 0.5, 0.8333, 0.4311], ["Ga", 0.5, 0.3333, 0.4311], ["Ga", 0.6667, 0.6667, 0.4311], ["Ga", 0.8333, 1.0, 0.4311], ["Ga", 0.6667, 0.1667, 0.4311], ["Ga", 0.8333, 0.5, 0.4311], ["Ga", 0.0, 0.8333, 0.4311], ["Ga", 1.0, 0.3333, 0.4311], ["N", 0.0, 0.5, 0.4175], ["N", 0.1667, 0.8333, 0.4175], ["N", 0.0, 0.0, 0.4175], ["N", 0.1667, 0.3333, 0.4175], ["N", 0.3333, 0.6667, 0.4175], ["N", 0.3333, 0.1667, 0.4175], ["N", 0.5, 0.5, 0.4175], ["N", 0.6667, 0.8333, 0.4175], ["N", 0.5, 0.0, 0.4175], ["N", 0.6667, 0.3333, 0.4175], ["N", 0.8333, 0.6667, 0.4175], ["N", 0.8333, 0.1667, 0.4175], ["Ga", 0.0, 0.5, 0.3758], ["Ga", 0.1667, 0.8333, 0.3758], ["Ga", 0.0, 0.0, 0.3758], ["Ga", 0.1667, 0.3333, 0.3758], ["Ga", 0.3333, 0.6667, 0.3758], ["Ga", 0.3333, 0.1667, 0.3758], ["Ga", 0.5, 0.5, 0.3758], ["Ga", 0.6667, 0.8333, 0.3758], ["Ga", 0.5, 0.0, 0.3758], ["Ga", 0.6667, 0.3333, 0.3758], ["Ga", 0.8333, 0.6667, 0.3758], ["Ga", 0.8333, 0.1667, 0.3758], ["N", 0.1667, 0.6667, 0.3622], ["N", 0.3333, 1.0, 0.3622], ["N", 0.1667, 0.1667, 0.3622], ["N", 0.3333, 0.5, 0.3622], ["N", 0.5, 0.8333, 0.3622], ["N", 0.5, 0.3333, 0.3622], ["N", 0.6667, 0.6667, 0.3622], ["N", 0.8333, 1.0, 0.3622], ["N", 0.6667, 0.1667, 0.3622], ["N", 0.8333, 0.5, 0.3622], ["N", 0.0, 0.8333, 0.3622], ["N", 1.0, 0.3333, 0.3622], ["H", 0.3333, 1.0, 0.3405], ["H", 0.1667, 0.1667, 0.3405], ["H", 0.3333, 0.5, 0.3405], ["H", 0.5, 0.8333, 0.3405], ["H", 0.6667, 0.6667, 0.3405], ["H", 0.6667, 0.1667, 0.3405], ["H", 0.8333, 0.5, 0.3405], ["H", 0.0, 0.8333, 0.3405], ["H", 1.0, 0.3333, 0.3405], ["Ga", 0.9997, 0.4993, 0.0027], ["Ga", 0.1641, 0.8289, 0.9989], ["Ga", 0.0025, 0.9972, 0.0], ["Ga", 0.1696, 0.3337, 0.9997], ["Ga", 0.3335, 0.6675, 0.9983], ["Ga", 0.3325, 0.1628, 0.0082], ["Ga", 0.4951, 0.4962, 0.0037], ["Ga", 0.6669, 0.8262, 0.999], ["Ga", 0.5009, 0.9963, 0.0009], ["Ga", 0.6672, 0.3308, 0.0007], ["Ga", 0.8294, 0.6589, 0.0005], ["Ga", 0.8317, 0.1631, 0.9986], ["N", 0.168, 0.6679, 0.014], ["N", 0.3321, 0.9948, 0.0139], ["N", 0.1666, 0.1652, 0.0144], ["N", 0.3303, 0.5018, 0.0144], ["N", 0.5034, 0.8317, 0.0132], ["N", 0.5004, 0.3286, 0.0147], ["N", 0.6666, 0.6629, 0.0148], ["N", 0.8342, 0.9972, 0.0122], ["N", 0.6661, 0.1636, 0.0136], ["N", 0.8294, 0.4954, 0.0151], ["N", 0.9978, 0.8273, 0.0128], ["N", 0.9986, 0.328, 0.013], ["Ga", 0.1677, 0.6672, 0.0553], ["Ga", 0.3331, 0.9971, 0.0563], ["Ga", 0.1648, 0.1669, 0.0564], ["Ga", 0.3322, 0.5009, 0.0555], ["Ga", 0.5006, 0.8322, 0.0549], ["Ga", 0.5021, 0.3343, 0.0568], ["Ga", 0.6677, 0.6674, 0.0558], ["Ga", 0.8328, 0.9996, 0.0545], ["Ga", 0.6672, 0.1664, 0.0553], ["Ga", 0.8329, 0.4999, 0.056], ["Ga", 0.9998, 0.8321, 0.055], ["Ga", 0.9995, 0.3321, 0.055], ["N", 0.0, 0.5, 0.0689], ["N", 0.1667, 0.8333, 0.0689], ["N", 0.0, 0.0, 0.0689], ["N", 0.1667, 0.3333, 0.0689], ["N", 0.3333, 0.6667, 0.0689], ["N", 0.3333, 0.1667, 0.0689], ["N", 0.5, 0.5, 0.0689], ["N", 0.6667, 0.8333, 0.0689], ["N", 0.5, 0.0, 0.0689], ["N", 0.6667, 0.3333, 0.0689], ["N", 0.8333, 0.6667, 0.0689], ["N", 0.8333, 0.1667, 0.0689], ["Ga", 0.0, 0.5, 0.1105], ["Ga", 0.1667, 0.8333, 0.1105], ["Ga", 0.0, 0.0, 0.1105], ["Ga", 0.1667, 0.3333, 0.1105], ["Ga", 0.3333, 0.6667, 0.1105], ["Ga", 0.3333, 0.1667, 0.1105], ["Ga", 0.5, 0.5, 0.1105], ["Ga", 0.6667, 0.8333, 0.1105], ["Ga", 0.5, 0.0, 0.1105], ["Ga", 0.6667, 0.3333, 0.1105], ["Ga", 0.8333, 0.6667, 0.1105], ["Ga", 0.8333, 0.1667, 0.1105], ["N", 0.1667, 0.6667, 0.1241], ["N", 0.3333, 1.0, 0.1241], ["N", 0.1667, 0.1667, 0.1241], ["N", 0.3333, 0.5, 0.1241], ["N", 0.5, 0.8333, 0.1241], ["N", 0.5, 0.3333, 0.1241], ["N", 0.6667, 0.6667, 0.1241], ["N", 0.8333, 1.0, 0.1241], ["N", 0.6667, 0.1667, 0.1241], ["N", 0.8333, 0.5, 0.1241], ["N", 0.0, 0.8333, 0.1241], ["N", 1.0, 0.3333, 0.1241], ["Ga", 0.1667, 0.6667, 0.1657], ["Ga", 0.3333, 1.0, 0.1657], ["Ga", 0.1667, 0.1667, 0.1657], ["Ga", 0.3333, 0.5, 0.1657], ["Ga", 0.5, 0.8333, 0.1657], ["Ga", 0.5, 0.3333, 0.1657], ["Ga", 0.6667, 0.6667, 0.1657], ["Ga", 0.8333, 1.0, 0.1657], ["Ga", 0.6667, 0.1667, 0.1657], ["Ga", 0.8333, 0.5, 0.1657], ["Ga", 0.0, 0.8333, 0.1657], ["Ga", 1.0, 0.3333, 0.1657], ["N", 0.0, 0.5, 0.1794], ["N", 0.1667, 0.8333, 0.1794], ["N", 0.0, 0.0, 0.1794], ["N", 0.1667, 0.3333, 0.1794], ["N", 0.3333, 0.6667, 0.1794], ["N", 0.3333, 0.1667, 0.1794], ["N", 0.5, 0.5, 0.1794], ["N", 0.6667, 0.8333, 0.1794], ["N", 0.5, 0.0, 0.1794], ["N", 0.6667, 0.3333, 0.1794], ["N", 0.8333, 0.6667, 0.1794], ["N", 0.8333, 0.1667, 0.1794], ["Ga", 0.0, 0.5, 0.221], ["Ga", 0.1667, 0.8333, 0.221], ["Ga", 0.0, 0.0, 0.221], ["Ga", 0.1667, 0.3333, 0.221], ["Ga", 0.3333, 0.6667, 0.221], ["Ga", 0.3333, 0.1667, 0.221], ["Ga", 0.5, 0.5, 0.221], ["Ga", 0.6667, 0.8333, 0.221], ["Ga", 0.5, 0.0, 0.221], ["Ga", 0.6667, 0.3333, 0.221], ["Ga", 0.8333, 0.6667, 0.221], ["Ga", 0.8333, 0.1667, 0.221], ["N", 0.1667, 0.6667, 0.2346], ["N", 0.3333, 1.0, 0.2346], ["N", 0.1667, 0.1667, 0.2346], ["N", 0.3333, 0.5, 0.2346], ["N", 0.5, 0.8333, 0.2346], ["N", 0.5, 0.3333, 0.2346], ["N", 0.6667, 0.6667, 0.2346], ["N", 0.8333, 1.0, 0.2346], ["N", 0.6667, 0.1667, 0.2346], ["N", 0.8333, 0.5, 0.2346], ["N", 0.0, 0.8333, 0.2346], ["N", 1.0, 0.3333, 0.2346], ["H", 0.3333, 1.0, 0.2563], ["H", 0.1667, 0.1667, 0.2563], ["H", 0.3333, 0.5, 0.2563], ["H", 0.5, 0.8333, 0.2563], ["H", 0.6667, 0.6667, 0.2563], ["H", 0.6667, 0.1667, 0.2563], ["H", 0.8333, 0.5, 0.2563], ["H", 0.0, 0.8333, 0.2563], ["H", 1.0, 0.3333, 0.2563], ["La", 0.1221, 0.9976, 0.8147], ["Al", 0.9792, 0.8271, 0.8754], ["O", 0.7643, 0.5031, 0.817], ["O", 0.1819, 0.0996, 0.7122], ["N", 0.6596, 0.8898, 0.7402], ["O", 0.0354, 0.1435, 0.804], ["La", 0.7422, 0.7035, 0.8272], ["O", 0.5443, 0.2087, 0.7552], ["O", 0.5497, 0.5626, 0.8564], ["O", 0.6822, 0.3221, 0.9606], ["O", 0.337, 0.6963, 0.6373], ["N", 0.8821, 0.4584, 0.9112], ["La", 0.004, 0.1768, 0.8586], ["Al", 0.8345, 0.4872, 0.9462], ["La", 0.851, 0.9792, 0.9282], ["N", 0.579, 0.5711, 0.9134], ["O", 0.4102, 0.1517, 0.8133], ["O", 0.1733, 0.3892, 0.8412], ["Al", 0.8021, 0.009, 0.7153], ["Al", 0.0191, 0.3235, 0.7183], ["O", 0.4971, 0.4841, 0.9657], ["Al", 0.9767, 0.3135, 0.6517], ["N", 0.3312, 0.9208, 0.7688], ["La", 0.6652, 0.2423, 0.824], ["O", 0.9363, 0.9189, 0.8491], ["O", 0.6441, 0.3543, 0.6399], ["Al", 0.6513, 0.1561, 0.9468], ["La", 0.1417, 0.4138, 0.7933], ["Al", 0.7881, 0.9874, 0.6582], ["N", 0.51, 0.524, 0.6355], ["La", 0.8646, 0.5093, 0.6715], ["O", 0.2638, 0.1516, 0.7659], ["Al", 0.6672, 0.6741, 0.6501], ["O", 0.387, 0.3481, 0.6789], ["O", 0.801, 0.1468, 0.9589], ["O", 0.2605, 0.4954, 0.9043], ["O", 0.9356, 0.6057, 0.7689], ["O", 0.3497, 0.7114, 0.852], ["O", 0.0788, 0.3307, 0.6833], ["La", 0.3192, 0.8876, 0.6627], ["O", 0.7955, 0.6159, 0.9607], ["N", 0.8025, 0.2317, 0.8627], ["O", 0.8789, 0.3563, 0.7906], ["O", 0.0799, 0.5904, 0.8186], ["Al", 0.8664, 0.7152, 0.7592], ["O", 0.1216, 0.79, 0.6311], ["O", 0.2773, 0.628, 0.7675], ["O", 0.3276, 0.7874, 0.7038], ["O", 0.8248, 0.6658, 0.8728], ["O", 0.6368, 0.056, 0.7963], ["Al", 0.341, 0.85, 0.9455], ["Al", 0.6616, 0.0655, 0.8785], ["O", 0.679, 0.7928, 0.9605], ["Al", 0.39, 0.1043, 0.777], ["O", 0.155, 0.3462, 0.6346], ["O", 0.9009, 0.8262, 0.7884], ["Al", 0.9195, 0.5275, 0.8024], ["Al", 0.1308, 0.1481, 0.745], ["La", 0.3317, 0.5354, 0.6668], ["O", 0.6181, 0.3596, 0.8754], ["O", 0.6926, 0.4476, 0.7071], ["La", 0.3362, 0.0275, 0.8817], ["La", 0.8025, 0.9997, 0.781], ["O", 0.9577, 0.0104, 0.7408], ["Al", 0.7496, 0.3247, 0.8896], ["O", 0.8677, 0.1432, 0.6352], ["La", 0.4683, 0.7014, 0.8924], ["N", 0.9035, 0.9894, 0.6856], ["Al", 0.0012, 0.9249, 0.7076], ["Al", 0.7276, 0.6243, 0.7141], ["O", 0.5183, 0.0219, 0.8554], ["Al", 0.6403, 0.1404, 0.6674], ["La", 0.1612, 0.7153, 0.7424], ["O", 0.6399, 0.6567, 0.6867], ["O", 0.1859, 0.3358, 0.9615], ["La", 0.4355, 0.8614, 0.8128], ["O", 0.6759, 0.0107, 0.6827], ["O", 0.4966, 0.0073, 0.9606], ["O", 0.3428, 0.8457, 0.9087], ["O", 0.6913, 0.8361, 0.6362], ["O", 0.834, 0.6867, 0.639], ["O", 0.8486, 0.1856, 0.729], ["O", 0.1943, 0.8662, 0.9592], ["Al", 0.6427, 0.6232, 0.9487], ["O", 0.2208, 0.1465, 0.856], ["O", 0.5037, 0.1241, 0.6909], ["La", 0.131, 0.6059, 0.8644], ["O", 0.0194, 0.8986, 0.9098], ["O", 0.2915, 0.112, 0.9257], ["O", 0.3336, 0.7027, 0.9605], ["O", 0.9822, 0.5085, 0.9649], ["O", 0.1314, 0.8331, 0.8607], ["O", 0.6812, 0.603, 0.7511], ["La", 0.0533, 0.3938, 0.9307], ["La", 0.4345, 0.2579, 0.7181], ["N", 0.9172, 0.7438, 0.7212], ["O", 0.008, 0.9824, 0.6307], ["La", 0.4945, 0.6466, 0.7619], ["O", 0.5355, 0.039, 0.6375], ["O", 0.0037, 0.1846, 0.9077], ["O", 0.0957, 0.8945, 0.6775], ["O", 0.6863, 0.9302, 0.8904], ["O", 0.3765, 0.4565, 0.7926], ["O", 0.9927, 0.4685, 0.6362], ["La", 0.146, 0.1555, 0.6645], ["Al", 0.0058, 0.838, 0.6454], ["O", 0.3453, 0.1885, 0.6345], ["La", 0.5144, 0.9759, 0.7318], ["La", 0.349, 0.3562, 0.9275], ["Al", 0.1369, 0.9695, 0.939], ["O", 0.0011, 0.4746, 0.7202], ["O", 0.0292, 0.0012, 0.9617], ["La", 0.3788, 0.3604, 0.8341], ["La", 0.7888, 0.3636, 0.7461], ["Al", 0.4831, 0.3522, 0.6474], ["O", 0.8125, 0.2864, 0.6714], ["Al", 0.6546, 0.5345, 0.8829], ["O", 0.6034, 0.7835, 0.8014], ["O", 0.6379, 0.1551, 0.9096], ["O", 0.1377, 0.3109, 0.742]]}, "structure_after_r2scan": {"lattice_angstrom": [[9.567, 5.524, 0.0], [-9.567, 5.524, 0.0], [0.0, 0.0, 47.011]], "sites_fractional": [["Ga", 0.0023, 0.5005, 0.5973], ["Ga", 0.1635, 0.829, 0.5937], ["Ga", 0.0018, 0.0024, 0.5928], ["Ga", 0.1681, 0.3393, 0.596], ["Ga", 0.3348, 0.6736, 0.5983], ["Ga", 0.3337, 0.1698, 0.596], ["Ga", 0.4997, 0.5076, 0.5961], ["Ga", 0.6691, 0.8375, 0.5961], ["Ga", 0.5082, 0.0102, 0.5987], ["Ga", 0.6643, 0.3391, 0.6], ["Ga", 0.8335, 0.6697, 0.5958], ["Ga", 0.8373, 0.1659, 0.5961], ["N", 0.1669, 0.6639, 0.5823], ["N", 0.3354, 0.0009, 0.5841], ["N", 0.1689, 0.1722, 0.5822], ["N", 0.3334, 0.5072, 0.5828], ["N", 0.5033, 0.8406, 0.5842], ["N", 0.5016, 0.3381, 0.5829], ["N", 0.67, 0.6723, 0.5825], ["N", 0.833, 0.0007, 0.5818], ["N", 0.6729, 0.1761, 0.5846], ["N", 0.8336, 0.5024, 0.5848], ["N", 0.998, 0.8321, 0.5811], ["N", 0.999, 0.3338, 0.5824], ["Ga", 0.1669, 0.6651, 0.5414], ["Ga", 0.3345, 0.0006, 0.542], ["Ga", 0.1679, 0.1685, 0.5411], ["Ga", 0.3333, 0.5012, 0.5417], ["Ga", 0.4999, 0.8342, 0.5423], ["Ga", 0.501, 0.3343, 0.5419], ["Ga", 0.6672, 0.6674, 0.5413], ["Ga", 0.8326, 0.0, 0.5408], ["Ga", 0.6676, 0.1686, 0.5425], ["Ga", 0.833, 0.4996, 0.5425], ["Ga", 0.9992, 0.8324, 0.5404], ["Ga", 0.9999, 0.3334, 0.5415], ["N", 0.0, 0.5, 0.528], ["N", 0.1667, 0.8333, 0.528], ["N", 0.0, 0.0, 0.528], ["N", 0.1667, 0.3333, 0.528], ["N", 0.3333, 0.6667, 0.528], ["N", 0.3333, 0.1667, 0.528], ["N", 0.5, 0.5, 0.528], ["N", 0.6667, 0.8333, 0.528], ["N", 0.5, 0.0, 0.528], ["N", 0.6667, 0.3333, 0.528], ["N", 0.8333, 0.6667, 0.528], ["N", 0.8333, 0.1667, 0.528], ["Ga", 0.0, 0.5, 0.4863], ["Ga", 0.1667, 0.8333, 0.4863], ["Ga", 0.0, 0.0, 0.4863], ["Ga", 0.1667, 0.3333, 0.4863], ["Ga", 0.3333, 0.6667, 0.4863], ["Ga", 0.3333, 0.1667, 0.4863], ["Ga", 0.5, 0.5, 0.4863], ["Ga", 0.6667, 0.8333, 0.4863], ["Ga", 0.5, 0.0, 0.4863], ["Ga", 0.6667, 0.3333, 0.4863], ["Ga", 0.8333, 0.6667, 0.4863], ["Ga", 0.8333, 0.1667, 0.4863], ["N", 0.1667, 0.6667, 0.4727], ["N", 0.3333, 1.0, 0.4727], ["N", 0.1667, 0.1667, 0.4727], ["N", 0.3333, 0.5, 0.4727], ["N", 0.5, 0.8333, 0.4727], ["N", 0.5, 0.3333, 0.4727], ["N", 0.6667, 0.6667, 0.4727], ["N", 0.8333, 1.0, 0.4727], ["N", 0.6667, 0.1667, 0.4727], ["N", 0.8333, 0.5, 0.4727], ["N", 0.0, 0.8333, 0.4727], ["N", 1.0, 0.3333, 0.4727], ["Ga", 0.1667, 0.6667, 0.4311], ["Ga", 0.3333, 1.0, 0.4311], ["Ga", 0.1667, 0.1667, 0.4311], ["Ga", 0.3333, 0.5, 0.4311], ["Ga", 0.5, 0.8333, 0.4311], ["Ga", 0.5, 0.3333, 0.4311], ["Ga", 0.6667, 0.6667, 0.4311], ["Ga", 0.8333, 1.0, 0.4311], ["Ga", 0.6667, 0.1667, 0.4311], ["Ga", 0.8333, 0.5, 0.4311], ["Ga", 0.0, 0.8333, 0.4311], ["Ga", 1.0, 0.3333, 0.4311], ["N", 0.0, 0.5, 0.4175], ["N", 0.1667, 0.8333, 0.4175], ["N", 0.0, 0.0, 0.4175], ["N", 0.1667, 0.3333, 0.4175], ["N", 0.3333, 0.6667, 0.4175], ["N", 0.3333, 0.1667, 0.4175], ["N", 0.5, 0.5, 0.4175], ["N", 0.6667, 0.8333, 0.4175], ["N", 0.5, 0.0, 0.4175], ["N", 0.6667, 0.3333, 0.4175], ["N", 0.8333, 0.6667, 0.4175], ["N", 0.8333, 0.1667, 0.4175], ["Ga", 0.0, 0.5, 0.3758], ["Ga", 0.1667, 0.8333, 0.3758], ["Ga", 0.0, 0.0, 0.3758], ["Ga", 0.1667, 0.3333, 0.3758], ["Ga", 0.3333, 0.6667, 0.3758], ["Ga", 0.3333, 0.1667, 0.3758], ["Ga", 0.5, 0.5, 0.3758], ["Ga", 0.6667, 0.8333, 0.3758], ["Ga", 0.5, 0.0, 0.3758], ["Ga", 0.6667, 0.3333, 0.3758], ["Ga", 0.8333, 0.6667, 0.3758], ["Ga", 0.8333, 0.1667, 0.3758], ["N", 0.1667, 0.6667, 0.3622], ["N", 0.3333, 1.0, 0.3622], ["N", 0.1667, 0.1667, 0.3622], ["N", 0.3333, 0.5, 0.3622], ["N", 0.5, 0.8333, 0.3622], ["N", 0.5, 0.3333, 0.3622], ["N", 0.6667, 0.6667, 0.3622], ["N", 0.8333, 1.0, 0.3622], ["N", 0.6667, 0.1667, 0.3622], ["N", 0.8333, 0.5, 0.3622], ["N", 0.0, 0.8333, 0.3622], ["N", 1.0, 0.3333, 0.3622], ["H", 0.3333, 1.0, 0.3405], ["H", 0.1667, 0.1667, 0.3405], ["H", 0.3333, 0.5, 0.3405], ["H", 0.5, 0.8333, 0.3405], ["H", 0.6667, 0.6667, 0.3405], ["H", 0.6667, 0.1667, 0.3405], ["H", 0.8333, 0.5, 0.3405], ["H", 0.0, 0.8333, 0.3405], ["H", 1.0, 0.3333, 0.3405], ["Ga", 0.9989, 0.4994, 0.0021], ["Ga", 0.1633, 0.8287, 0.9985], ["Ga", 0.0017, 0.997, 0.9996], ["Ga", 0.1689, 0.3341, 0.9993], ["Ga", 0.3333, 0.6681, 0.9982], ["Ga", 0.3321, 0.1628, 0.0071], ["Ga", 0.4945, 0.4962, 0.0034], ["Ga", 0.6664, 0.8262, 0.9988], ["Ga", 0.5008, 0.9965, 0.0007], ["Ga", 0.6673, 0.3307, 0.0004], ["Ga", 0.8283, 0.6583, 0.0], ["Ga", 0.8309, 0.1626, 0.9982], ["N", 0.1671, 0.6677, 0.0139], ["N", 0.3316, 0.9948, 0.0139], ["N", 0.1664, 0.1652, 0.0143], ["N", 0.3301, 0.5021, 0.0144], ["N", 0.5036, 0.8324, 0.0134], ["N", 0.5001, 0.3284, 0.0146], ["N", 0.6662, 0.6626, 0.0149], ["N", 0.834, 0.9973, 0.0122], ["N", 0.666, 0.1637, 0.0137], ["N", 0.8291, 0.4956, 0.0151], ["N", 0.9972, 0.827, 0.0127], ["N", 0.9978, 0.3281, 0.013], ["Ga", 0.1674, 0.6672, 0.055], ["Ga", 0.333, 0.9973, 0.0559], ["Ga", 0.1649, 0.1669, 0.0559], ["Ga", 0.332, 0.5011, 0.0553], ["Ga", 0.5007, 0.8324, 0.0547], ["Ga", 0.5019, 0.334, 0.0563], ["Ga", 0.6677, 0.6674, 0.0555], ["Ga", 0.8328, 0.9996, 0.0542], ["Ga", 0.6672, 0.1664, 0.055], ["Ga", 0.8328, 0.5, 0.0557], ["Ga", 0.9996, 0.8319, 0.0546], ["Ga", 0.9992, 0.332, 0.0546], ["N", 0.0, 0.5, 0.0689], ["N", 0.1667, 0.8333, 0.0689], ["N", 0.0, 0.0, 0.0689], ["N", 0.1667, 0.3333, 0.0689], ["N", 0.3333, 0.6667, 0.0689], ["N", 0.3333, 0.1667, 0.0689], ["N", 0.5, 0.5, 0.0689], ["N", 0.6667, 0.8333, 0.0689], ["N", 0.5, 0.0, 0.0689], ["N", 0.6667, 0.3333, 0.0689], ["N", 0.8333, 0.6667, 0.0689], ["N", 0.8333, 0.1667, 0.0689], ["Ga", 0.0, 0.5, 0.1105], ["Ga", 0.1667, 0.8333, 0.1105], ["Ga", 0.0, 0.0, 0.1105], ["Ga", 0.1667, 0.3333, 0.1105], ["Ga", 0.3333, 0.6667, 0.1105], ["Ga", 0.3333, 0.1667, 0.1105], ["Ga", 0.5, 0.5, 0.1105], ["Ga", 0.6667, 0.8333, 0.1105], ["Ga", 0.5, 0.0, 0.1105], ["Ga", 0.6667, 0.3333, 0.1105], ["Ga", 0.8333, 0.6667, 0.1105], ["Ga", 0.8333, 0.1667, 0.1105], ["N", 0.1667, 0.6667, 0.1241], ["N", 0.3333, 1.0, 0.1241], ["N", 0.1667, 0.1667, 0.1241], ["N", 0.3333, 0.5, 0.1241], ["N", 0.5, 0.8333, 0.1241], ["N", 0.5, 0.3333, 0.1241], ["N", 0.6667, 0.6667, 0.1241], ["N", 0.8333, 1.0, 0.1241], ["N", 0.6667, 0.1667, 0.1241], ["N", 0.8333, 0.5, 0.1241], ["N", 0.0, 0.8333, 0.1241], ["N", 1.0, 0.3333, 0.1241], ["Ga", 0.1667, 0.6667, 0.1657], ["Ga", 0.3333, 1.0, 0.1657], ["Ga", 0.1667, 0.1667, 0.1657], ["Ga", 0.3333, 0.5, 0.1657], ["Ga", 0.5, 0.8333, 0.1657], ["Ga", 0.5, 0.3333, 0.1657], ["Ga", 0.6667, 0.6667, 0.1657], ["Ga", 0.8333, 1.0, 0.1657], ["Ga", 0.6667, 0.1667, 0.1657], ["Ga", 0.8333, 0.5, 0.1657], ["Ga", 0.0, 0.8333, 0.1657], ["Ga", 1.0, 0.3333, 0.1657], ["N", 0.0, 0.5, 0.1794], ["N", 0.1667, 0.8333, 0.1794], ["N", 0.0, 0.0, 0.1794], ["N", 0.1667, 0.3333, 0.1794], ["N", 0.3333, 0.6667, 0.1794], ["N", 0.3333, 0.1667, 0.1794], ["N", 0.5, 0.5, 0.1794], ["N", 0.6667, 0.8333, 0.1794], ["N", 0.5, 0.0, 0.1794], ["N", 0.6667, 0.3333, 0.1794], ["N", 0.8333, 0.6667, 0.1794], ["N", 0.8333, 0.1667, 0.1794], ["Ga", 0.0, 0.5, 0.221], ["Ga", 0.1667, 0.8333, 0.221], ["Ga", 0.0, 0.0, 0.221], ["Ga", 0.1667, 0.3333, 0.221], ["Ga", 0.3333, 0.6667, 0.221], ["Ga", 0.3333, 0.1667, 0.221], ["Ga", 0.5, 0.5, 0.221], ["Ga", 0.6667, 0.8333, 0.221], ["Ga", 0.5, 0.0, 0.221], ["Ga", 0.6667, 0.3333, 0.221], ["Ga", 0.8333, 0.6667, 0.221], ["Ga", 0.8333, 0.1667, 0.221], ["N", 0.1667, 0.6667, 0.2346], ["N", 0.3333, 1.0, 0.2346], ["N", 0.1667, 0.1667, 0.2346], ["N", 0.3333, 0.5, 0.2346], ["N", 0.5, 0.8333, 0.2346], ["N", 0.5, 0.3333, 0.2346], ["N", 0.6667, 0.6667, 0.2346], ["N", 0.8333, 1.0, 0.2346], ["N", 0.6667, 0.1667, 0.2346], ["N", 0.8333, 0.5, 0.2346], ["N", 0.0, 0.8333, 0.2346], ["N", 1.0, 0.3333, 0.2346], ["H", 0.3333, 1.0, 0.2563], ["H", 0.1667, 0.1667, 0.2563], ["H", 0.3333, 0.5, 0.2563], ["H", 0.5, 0.8333, 0.2563], ["H", 0.6667, 0.6667, 0.2563], ["H", 0.6667, 0.1667, 0.2563], ["H", 0.8333, 0.5, 0.2563], ["H", 0.0, 0.8333, 0.2563], ["H", 1.0, 0.3333, 0.2563], ["La", 0.1166, 0.9971, 0.8145], ["Al", 0.9759, 0.8239, 0.8752], ["O", 0.756, 0.4981, 0.8169], ["O", 0.1753, 0.1025, 0.7127], ["N", 0.6548, 0.8854, 0.7405], ["O", 0.028, 0.1439, 0.8041], ["La", 0.7384, 0.7012, 0.8273], ["O", 0.5356, 0.21, 0.7561], ["O", 0.5463, 0.5629, 0.8566], ["O", 0.6819, 0.3211, 0.9607], ["O", 0.3345, 0.6965, 0.6372], ["N", 0.8779, 0.4548, 0.9108], ["La", 0.9964, 0.1729, 0.8582], ["Al", 0.8326, 0.4869, 0.9455], ["La", 0.8478, 0.9735, 0.927], ["N", 0.5772, 0.5736, 0.9132], ["O", 0.3976, 0.1425, 0.8136], ["O", 0.1628, 0.3889, 0.8416], ["Al", 0.8014, 0.0064, 0.7166], ["Al", 0.008, 0.3224, 0.718], ["O", 0.4952, 0.4834, 0.9656], ["Al", 0.9726, 0.3142, 0.6519], ["N", 0.3175, 0.9206, 0.7677], ["La", 0.6534, 0.2356, 0.8232], ["O", 0.9299, 0.9162, 0.8497], ["O", 0.6407, 0.3579, 0.6395], ["Al", 0.6504, 0.1562, 0.9462], ["La", 0.135, 0.4124, 0.7935], ["Al", 0.7832, 0.9873, 0.6589], ["N", 0.5085, 0.5274, 0.6356], ["La", 0.8612, 0.5079, 0.6728], ["O", 0.257, 0.1549, 0.7662], ["Al", 0.6659, 0.6765, 0.6505], ["O", 0.3837, 0.3524, 0.6793], ["O", 0.7987, 0.1447, 0.9586], ["O", 0.2547, 0.4927, 0.904], ["O", 0.9299, 0.6024, 0.7689], ["O", 0.3432, 0.7074, 0.8519], ["O", 0.0739, 0.3328, 0.6834], ["La", 0.3181, 0.8875, 0.6639], ["O", 0.7924, 0.6141, 0.9607], ["N", 0.7957, 0.2303, 0.8621], ["O", 0.8699, 0.3512, 0.7905], ["O", 0.0731, 0.5875, 0.8177], ["Al", 0.8628, 0.7136, 0.7594], ["O", 0.122, 0.7931, 0.6315], ["O", 0.2832, 0.6392, 0.7694], ["O", 0.3204, 0.7746, 0.7031], ["O", 0.8225, 0.6616, 0.8728], ["O", 0.6197, 0.0498, 0.7934], ["Al", 0.341, 0.8525, 0.9453], ["Al", 0.6558, 0.0651, 0.8781], ["O", 0.6781, 0.7922, 0.9608], ["Al", 0.3798, 0.1034, 0.7769], ["O", 0.1521, 0.3483, 0.6347], ["O", 0.8978, 0.8247, 0.7886], ["Al", 0.9108, 0.522, 0.8023], ["Al", 0.1235, 0.1511, 0.7456], ["La", 0.3301, 0.5408, 0.6679], ["O", 0.6101, 0.3572, 0.8757], ["O", 0.6857, 0.4475, 0.7066], ["La", 0.3308, 0.0262, 0.8808], ["La", 0.7938, 0.9977, 0.7822], ["O", 0.9511, 0.0121, 0.7411], ["Al", 0.7442, 0.324, 0.8888], ["O", 0.8661, 0.1428, 0.6354], ["La", 0.4643, 0.7037, 0.8917], ["N", 0.8993, 0.9879, 0.6859], ["Al", 0.9985, 0.9255, 0.708], ["Al", 0.7235, 0.6252, 0.7143], ["O", 0.5124, 0.0187, 0.8551], ["Al", 0.635, 0.1377, 0.668], ["La", 0.1568, 0.7125, 0.7429], ["O", 0.6369, 0.6582, 0.6869], ["O", 0.1829, 0.3358, 0.9613], ["La", 0.418, 0.8517, 0.811], ["O", 0.6674, 0.0068, 0.6825], ["O", 0.4965, 0.0089, 0.9608], ["O", 0.3434, 0.8486, 0.9088], ["O", 0.6905, 0.8379, 0.6362], ["O", 0.8335, 0.6894, 0.6389], ["O", 0.8384, 0.183, 0.7285], ["O", 0.1936, 0.8672, 0.9593], ["Al", 0.6396, 0.6225, 0.9485], ["O", 0.2152, 0.1478, 0.8568], ["O", 0.4981, 0.1213, 0.6913], ["La", 0.1224, 0.5959, 0.8637], ["O", 0.0179, 0.894, 0.9098], ["O", 0.2893, 0.1132, 0.9259], ["O", 0.3351, 0.7074, 0.961], ["O", 0.9795, 0.5072, 0.9645], ["O", 0.1275, 0.8322, 0.8598], ["O", 0.6779, 0.5977, 0.7514], ["La", 0.045, 0.387, 0.9299], ["La", 0.4277, 0.2558, 0.7184], ["N", 0.9131, 0.7443, 0.7213], ["O", 0.0116, 0.9841, 0.6308], ["La", 0.4925, 0.6425, 0.763], ["O", 0.5314, 0.041, 0.6374], ["O", 0.0006, 0.1797, 0.9078], ["O", 0.0952, 0.8958, 0.6783], ["O", 0.6839, 0.9325, 0.8904], ["O", 0.3659, 0.4512, 0.793], ["O", 0.9865, 0.4674, 0.636], ["La", 0.142, 0.1585, 0.6651], ["Al", 0.0061, 0.8399, 0.6463], ["O", 0.3428, 0.1941, 0.6347], ["La", 0.514, 0.9762, 0.7333], ["La", 0.3453, 0.3568, 0.9266], ["Al", 0.1354, 0.9693, 0.9387], ["O", 0.989, 0.4726, 0.7194], ["O", 0.0275, 0.9999, 0.9616], ["La", 0.3718, 0.3603, 0.8349], ["La", 0.779, 0.3632, 0.7467], ["Al", 0.4808, 0.3559, 0.6481], ["O", 0.807, 0.2841, 0.6711], ["Al", 0.6508, 0.5336, 0.8828], ["O", 0.5981, 0.782, 0.8021], ["O", 0.6329, 0.1545, 0.9092], ["O", 0.1271, 0.3124, 0.7419]]}, "definitions": "The barrier for holes is the channel's valence edge less the insulator's, and that for electrons is the insulator's conduction edge less the channel's. By our own rule, the glass's valence edge passes over one filled level for every 20 anions, which in oxides usually puts it 0.2 to 0.7 eV under the highest, and with nitrogen can put it further. Its conduction edge passes over up to as many empty levels that are spread over fewer than ten atoms.", "run_times": ["r²SCAN and HSE06 on the channel's crystal (4 atoms): 11 s on 16 vCPUs (Intel Xeon).", "melt, quench and vibrations of the glass with PET-MAD, 6 runs (107 atoms): 2,384 to 3,358 s each on 4 vCPUs (AMD EPYC).", "r²SCAN relaxation of the glass in the DFT code, 6 runs (107 atoms): 308 to 1,019 s each on 16 vCPUs (AMD EPYC, Intel Xeon).", "levels of the glass in the DFT code, once with HSE06 and twice with dielectric-dependent PBE0, 6 runs (107 atoms): 234 to 487 s each on 16 vCPUs (AMD EPYC, Intel Xeon).", "melt and quench of the insulator on the channel with PET-MAD, 10 runs (288 atoms): 807 to 1,651 s each on 16 vCPUs (AMD EPYC, Intel Xeon).", "r²SCAN relaxation of the stack in the DFT code, 10 runs (378 atoms): 453 to 1,351 s each on 16 vCPUs (AMD EPYC, Intel Xeon)."]}